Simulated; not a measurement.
{"material": "amorphous Ga₂O₃ on monolayer MoSe₂", "family": "amorphous insulators on monolayer channels", "design": {"channel": "MoSe2", "host": "Ga", "guest": null, "share": 0.3, "nitrogen": 0}, "what": "one periodic stack of amorphous Ga₂O₃ and monolayer MoSe₂, with two interfaces", "formula": "Ga58Mo12H8O91Se24", "method": "A stack is periodic, with one perfect trigonal prismatic sheet of 12 formula units between the two faces of a film of the insulator. The film was melted and quenched alone by the learned potential PET-MAD, with every mass set to 25 u, and four hydrogens on each face, which extra anions balance (two H₂O in an oxide). Restraints kept it within 21 Å, the anions apart, and each hydrogen on an anion near its face. That potential, with D3's dispersion, laid the sheet on the film and set the stack's height. Then r²SCAN+rVV10 relaxed its atoms for up to about eight steps at Γ, and r²SCAN at one other k-point lined up the sheet and the film's middle by the potentials at their atoms. The insulator's edges are medians over 6 cells of the glass alone, which PET-MAD quenched and r²SCAN relaxed. They are from PBE0 with 1/ε∞ of exact exchange, in one snapshot of PET-MAD's zero-point and 300 K vibrations. The sheet is cut from the 2H crystal, as r²SCAN+rVV10 relaxes that. Its edges are the free sheet's in HSE06, each moved as spin–orbit coupling moves r²SCAN's. The code is our DFT code, but for the crystal, the spin–orbit shifts and the glass's ε∞, which are VASP's.", "check_against_measurements": {"summary": "This method failed its check, against 20 barriers for holes by photoemission on MoS₂ and WS₂ of one or more layers. A change of insulator was 1.31 eV off (root mean square), where 0.5 was allowed and predicting no change gives 1.28. The values were 1.0 eV off, and the worst, one each of TiO₂ and ZnO, 2.5 eV. Three changes of channel on silica were 0.95 eV off, against 0.57. Six conduction edges by internal photoemission were from 0.4 eV too low to 1.4 eV too high. These figures are from before hydrogen was tethered to the anions in the melt. The channel's gap, which the barrier for electrons subtracts, is unchecked, as are the density, the permittivity and the bonds.", "properties": {}}, "caveats": ["The barriers rest on the dipoles of the film's faces, which the potential and the assumed amount of hydrogen set, and the standard errors leave that out. The potential feels no long-range field, and nothing keeps a film unpolarised. So a stack's barriers are for the film's middle, between faces whose own can differ by 2 eV. An insulator that is grown on a sheet may meet it quite differently, and its screening of the sheet's gap isn't included.", "A stack has a gap if r²SCAN gives it over 0.3 eV at its one k-point. The others are averaged in, and the mean is unsound if they are the majority.", "By our own rule, a cell is partly crystallised if its cations' strongest Bragg peak is over half a perfect crystal's. Glassy ones have 0.15 to 0.4 of it, and some lie between.", "The hybrid's gaps of these glasses can miss those of real films by about 2 eV either way. Silica's is 9.9 eV against a measured 8.9 (Afanas'ev and Stesmans, 2000).", "The quick quench leaves defects in some films, such as molecules of water, or silicon with under four anions."], "this_stack": {"electron_barrier_ev": -0.792, "hole_barrier_ev": 3.679, "r2scan_gap_at_one_k_point_ev": 0.897}, "mean_of_all_stacks": {"electron_barrier_ev": -0.38, "hole_barrier_ev": 3.267, "percent_with_a_gap": 100.0}, "partly_crystallised": false, "strongest_bragg_peak_of_the_cations": 0.381, "closest_pair_across_without_hydrogen": {"atoms": "Se–O", "angstrom": 3.02}, "hydrogens_on_no_anion": 0, "oxygens_with_two_or_more_hydrogens": 1, "quench_ps": 15.3, "structure_from_learned_potential": {"lattice_angstrom": [[11.46, 0.0, 0.0], [-5.73, 9.924, 0.0], [0.0, 0.0, 26.178]], "sites_fractional": [["Mo", 0.1659, 0.6724, 0.0615], ["Se", 0.8319, 0.3356, 0.9973], ["Se", 0.8308, 0.3371, 0.1236], ["Mo", 0.3327, 0.0041, 0.0604], ["Se", 0.0016, 0.6743, 0.9983], ["Se", 0.9981, 0.6706, 0.1242], ["Mo", 0.1654, 0.1704, 0.0602], ["Se", 0.8338, 0.8378, 0.9969], ["Se", 0.831, 0.8368, 0.1234], ["Mo", 0.3317, 0.5025, 0.0606], ["Se", 0.9986, 0.1705, 0.997], ["Se", 0.9985, 0.1695, 0.1236], ["Mo", 0.4989, 0.8367, 0.0603], ["Se", 0.1633, 0.5043, 0.999], ["Se", 0.1649, 0.5029, 0.1242], ["Mo", 0.499, 0.3368, 0.0596], ["Se", 0.1659, 0.0038, 0.9972], ["Se", 0.167, 0.0054, 0.1237], ["Mo", 0.6661, 0.6706, 0.0595], ["Se", 0.3317, 0.337, 0.9967], ["Se", 0.3326, 0.3361, 0.1231], ["Mo", 0.8321, 0.0037, 0.0602], ["Se", 0.4971, 0.6683, 0.9972], ["Se", 0.4993, 0.6697, 0.1233], ["Mo", 0.6652, 0.1696, 0.0603], ["Se", 0.3318, 0.8365, 0.9972], ["Se", 0.3338, 0.8386, 0.1241], ["Mo", 0.8339, 0.5044, 0.0596], ["Se", 0.4989, 0.1698, 0.9968], ["Se", 0.4991, 0.1716, 0.1231], ["Mo", 0.9998, 0.8386, 0.061], ["Se", 0.667, 0.5039, 0.9961], ["Se", 0.667, 0.5042, 0.1216], ["Mo", 0.9968, 0.3352, 0.0609], ["Se", 0.6652, 0.0028, 0.9968], ["Se", 0.6655, 0.0039, 0.1237], ["Ga", 0.1614, 0.007, 0.4246], ["O", 0.892, 0.9834, 0.5537], ["Ga", 0.6326, 0.8255, 0.3745], ["O", 0.9189, 0.6637, 0.5601], ["Ga", 0.5694, 0.3374, 0.7182], ["Ga", 0.225, 0.0228, 0.5936], ["Ga", 0.62, 0.8813, 0.8402], ["O", 0.2869, 0.405, 0.2868], ["O", 0.4036, 0.5541, 0.7944], ["Ga", 0.7862, 0.3929, 0.8016], ["O", 0.5772, 0.6742, 0.4328], ["Ga", 0.9042, 0.4568, 0.6799], ["O", 0.921, 0.2011, 0.7394], ["O", 0.7819, 0.5035, 0.3097], ["Ga", 0.4852, 0.6496, 0.6304], ["Ga", 0.5986, 0.0969, 0.7801], ["Ga", 0.2771, 0.2921, 0.6536], ["O", 0.2352, 0.7329, 0.3777], ["Ga", 0.6637, 0.6828, 0.4941], ["O", 0.0114, 0.5017, 0.6154], ["O", 0.1086, 0.3068, 0.6461], ["O", 0.5121, 0.308, 0.3789], ["Ga", 0.4127, 0.1434, 0.3427], ["O", 0.5016, 0.7555, 0.8825], ["O", 0.5301, 0.8834, 0.4169], ["O", 0.9057, 0.2472, 0.5599], ["Ga", 0.1868, 0.2383, 0.3273], ["O", 0.8135, 0.2711, 0.6563], ["O", 0.8025, 0.8309, 0.3767], ["O", 0.5107, 0.0559, 0.3515], ["O", 0.5285, 0.3884, 0.2149], ["O", 0.6492, 0.5182, 0.5169], ["Ga", 0.7371, 0.9123, 0.5939], ["O", 0.7714, 0.2432, 0.2898], ["O", 0.687, 0.5072, 0.6225], ["O", 0.7466, 0.6766, 0.7249], ["O", 0.5458, 0.0035, 0.5215], ["Ga", 0.9347, 0.1323, 0.5165], ["Ga", 0.9067, 0.2208, 0.811], ["O", 0.9589, 0.4275, 0.816], ["Ga", 0.281, 0.6404, 0.5463], ["O", 0.3396, 0.2624, 0.5751], ["Ga", 0.5289, 0.8571, 0.4854], ["O", 0.2341, 0.6646, 0.827], ["O", 0.6682, 0.7401, 0.6215], ["Ga", 0.154, 0.5416, 0.3852], ["O", 0.0653, 0.4867, 0.7195], ["O", 0.9596, 0.7311, 0.3501], ["Ga", 0.0871, 0.5762, 0.7819], ["Ga", 0.0878, 0.3349, 0.7157], ["O", 0.3257, 0.8195, 0.7402], ["O", 0.8039, 0.024, 0.8288], ["O", 0.1146, 0.2259, 0.4987], ["O", 0.6428, 0.0141, 0.7291], ["O", 0.2719, 0.9953, 0.3746], ["O", 0.5176, 0.4497, 0.7474], ["O", 0.2235, 0.0014, 0.7319], ["Ga", 0.7938, 0.1179, 0.6877], ["O", 0.4094, 0.7439, 0.5961], ["O", 0.9178, 0.5226, 0.9061], ["Ga", 0.1106, 0.7238, 0.3301], ["Ga", 0.8454, 0.9178, 0.7856], ["O", 0.0756, 0.4224, 0.4375], ["Ga", 0.7007, 0.137, 0.3452], ["O", 0.1749, 0.8554, 0.6335], ["O", 0.51, 0.744, 0.3234], ["O", 0.9257, 0.838, 0.6247], ["O", 0.6621, 0.0276, 0.6077], ["O", 0.2142, 0.4589, 0.5563], ["Ga", 0.0793, 0.8852, 0.7777], ["Ga", 0.8824, 0.7504, 0.4152], ["O", 0.1776, 0.811, 0.2711], ["Ga", 0.4265, 0.3686, 0.2694], ["O", 0.2398, 0.3205, 0.7231], ["O", 0.255, 0.4548, 0.8874], ["O", 0.1617, 0.0996, 0.6405], ["O", 0.1172, 0.927, 0.5389], ["O", 0.7496, 0.0096, 0.3534], ["O", 0.8351, 0.425, 0.4919], ["O", 0.5038, 0.9506, 0.8223], ["Ga", 0.2721, 0.3386, 0.531], ["O", 0.9801, 0.9612, 0.7373], ["Ga", 0.3291, 0.109, 0.7879], ["Ga", 0.8588, 0.3998, 0.3237], ["O", 0.0413, 0.529, 0.3323], ["O", 0.9181, 0.8217, 0.8169], ["Ga", 0.0482, 0.6833, 0.6083], ["Ga", 0.2771, 0.9079, 0.6905], ["O", 0.6582, 0.7964, 0.7866], ["Ga", 0.9178, 0.0219, 0.3601], ["O", 0.4169, 0.4693, 0.6285], ["Ga", 0.743, 0.2131, 0.5897], ["Ga", 0.3965, 0.2803, 0.4372], ["Ga", 0.411, 0.5665, 0.3235], ["O", 0.7886, 0.3041, 0.3888], ["O", 0.1659, 0.7062, 0.546], ["O", 0.8447, 0.0111, 0.6555], ["O", 0.6584, 0.3064, 0.5739], ["O", 0.0653, 0.8186, 0.4405], ["O", 0.8443, 0.7801, 0.4845], ["O", 0.0504, 0.0534, 0.3078], ["Ga", 0.3197, 0.8436, 0.8112], ["Ga", 0.6488, 0.475, 0.3534], ["O", 0.4904, 0.7023, 0.6994], ["Ga", 0.3597, 0.61, 0.8537], ["Ga", 0.888, 0.3311, 0.448], ["O", 0.5366, 0.2593, 0.4729], ["Ga", 0.7902, 0.6752, 0.6546], ["O", 0.0202, 0.0384, 0.4203], ["O", 0.0235, 0.6972, 0.7694], ["O", 0.3885, 0.4205, 0.4768], ["O", 0.4401, 0.9497, 0.6602], ["Ga", 0.3469, 0.375, 0.7811], ["O", 0.3293, 0.1978, 0.2962], ["Ga", 0.7722, 0.4931, 0.5591], ["O", 0.6294, 0.8085, 0.5278], ["Ga", 0.8387, 0.6552, 0.7805], ["O", 0.3667, 0.6794, 0.4851], ["O", 0.536, 0.5085, 0.3152], ["Ga", 0.6879, 0.4229, 0.4634], ["O", 0.3856, 0.0442, 0.5705], ["O", 0.4479, 0.2661, 0.6652], ["O", 0.75, 0.5181, 0.8245], ["Ga", 0.9329, 0.8389, 0.5479], ["Ga", 0.0558, 0.3779, 0.5949], ["O", 0.3333, 0.9111, 0.4664], ["O", 0.7372, 0.2175, 0.8188], ["Ga", 0.5653, 0.634, 0.7497], ["O", 0.5029, 0.1777, 0.7613], ["Ga", 0.4327, 0.0841, 0.5], ["Ga", 0.0814, 0.2355, 0.4262], ["O", 0.8819, 0.1665, 0.4558], ["O", 0.7529, 0.3962, 0.73], ["Ga", 0.1623, 0.8188, 0.4965], ["O", 0.9286, 0.627, 0.6676], ["O", 0.29, 0.1176, 0.4721], ["O", 0.319, 0.2372, 0.8207], ["Ga", 0.3808, 0.9047, 0.3954], ["O", 0.3062, 0.5247, 0.383], ["Ga", 0.9906, 0.9882, 0.6668], ["O", 0.029, 0.2271, 0.3572], ["O", 0.0843, 0.2751, 0.8176], ["O", 0.7398, 0.5551, 0.4138], ["Ga", 0.5156, 0.3686, 0.6054], ["O", 0.2514, 0.2584, 0.3959], ["Ga", 0.474, 0.9462, 0.59], ["Ga", 0.3975, 0.5669, 0.4434], ["O", 0.2374, 0.9426, 0.8243], ["Ga", 0.4876, 0.8583, 0.7068], ["H", 0.0801, 0.9895, 0.301], ["H", 0.1068, 0.7925, 0.2472], ["H", 0.6202, 0.4359, 0.2272], ["H", 0.885, 0.653, 0.3309], ["H", 0.9542, 0.4892, 0.88], ["H", 0.1312, 0.3288, 0.8478], ["H", 0.2146, 0.4682, 0.9175], ["H", 0.8607, 0.5466, 0.8866]]}, "structure_after_r2scan": {"lattice_angstrom": [[11.46, 0.0, 0.0], [-5.73, 9.924, 0.0], [0.0, 0.0, 26.178]], "sites_fractional": [["Mo", 0.2029, 0.7056, 0.0677], ["Se", 0.8691, 0.3711, 0.0036], ["Se", 0.8681, 0.3704, 0.1308], ["Mo", 0.3693, 0.0377, 0.0669], ["Se", 0.037, 0.7066, 0.0045], ["Se", 0.0358, 0.7047, 0.1312], ["Mo", 0.2021, 0.2045, 0.067], ["Se", 0.8695, 0.871, 0.0038], ["Se", 0.8684, 0.8712, 0.1309], ["Mo", 0.3693, 0.5374, 0.0674], ["Se", 0.0354, 0.2044, 0.0036], ["Se", 0.0353, 0.2039, 0.1308], ["Mo", 0.5355, 0.8704, 0.0671], ["Se", 0.2019, 0.5383, 0.0047], ["Se", 0.2022, 0.5374, 0.1309], ["Mo", 0.536, 0.3708, 0.0669], ["Se", 0.2019, 0.0375, 0.0037], ["Se", 0.2035, 0.0388, 0.1309], ["Mo", 0.7026, 0.7043, 0.0671], ["Se", 0.3691, 0.3711, 0.0035], ["Se", 0.369, 0.3704, 0.1304], ["Mo", 0.8688, 0.0376, 0.0671], ["Se", 0.5356, 0.7035, 0.0039], ["Se", 0.536, 0.704, 0.1308], ["Mo", 0.7022, 0.2039, 0.0668], ["Se", 0.369, 0.8707, 0.0036], ["Se", 0.37, 0.872, 0.1309], ["Mo", 0.8701, 0.5381, 0.067], ["Se", 0.5357, 0.2042, 0.0033], ["Se", 0.536, 0.204, 0.1302], ["Mo", 0.036, 0.8719, 0.0678], ["Se", 0.7035, 0.538, 0.0034], ["Se", 0.703, 0.5375, 0.1301], ["Mo", 0.0348, 0.3703, 0.0674], ["Se", 0.7019, 0.0368, 0.0034], ["Se", 0.7021, 0.0376, 0.1306], ["Ga", 0.148, 0.9966, 0.4225], ["O", 0.8819, 0.9734, 0.5512], ["Ga", 0.6206, 0.8146, 0.3727], ["O", 0.9083, 0.6527, 0.5592], ["Ga", 0.5639, 0.3322, 0.7155], ["Ga", 0.2125, 0.0085, 0.5923], ["Ga", 0.6148, 0.8767, 0.839], ["O", 0.2791, 0.394, 0.284], ["O", 0.4003, 0.5495, 0.7937], ["Ga", 0.7772, 0.3872, 0.8008], ["O", 0.5654, 0.6645, 0.4309], ["Ga", 0.9003, 0.4493, 0.6795], ["O", 0.9136, 0.1945, 0.7392], ["O", 0.7674, 0.4884, 0.3076], ["Ga", 0.4766, 0.6456, 0.6294], ["Ga", 0.5913, 0.0916, 0.7783], ["Ga", 0.2677, 0.2835, 0.6528], ["O", 0.2209, 0.7222, 0.3774], ["Ga", 0.6498, 0.6714, 0.4925], ["O", 0.0124, 0.496, 0.6159], ["O", 0.1004, 0.2977, 0.6466], ["O", 0.4982, 0.2921, 0.3765], ["Ga", 0.3979, 0.1286, 0.339], ["O", 0.4962, 0.7506, 0.8809], ["O", 0.5179, 0.8731, 0.415], ["O", 0.9008, 0.2386, 0.5587], ["Ga", 0.1755, 0.225, 0.3235], ["O", 0.8102, 0.2648, 0.6547], ["O", 0.7898, 0.8195, 0.3754], ["O", 0.4978, 0.0433, 0.3487], ["O", 0.5409, 0.371, 0.2219], ["O", 0.6364, 0.5071, 0.5165], ["Ga", 0.728, 0.905, 0.5917], ["O", 0.7624, 0.2308, 0.2876], ["O", 0.6765, 0.5001, 0.6212], ["O", 0.7411, 0.6723, 0.723], ["O", 0.5331, 0.993, 0.5192], ["Ga", 0.9255, 0.123, 0.5139], ["Ga", 0.8989, 0.2169, 0.8108], ["O", 0.9483, 0.4216, 0.8168], ["Ga", 0.2706, 0.6305, 0.5448], ["O", 0.3317, 0.2607, 0.5733], ["Ga", 0.5163, 0.8465, 0.4835], ["O", 0.2292, 0.6585, 0.8253], ["O", 0.6593, 0.7338, 0.6198], ["Ga", 0.1419, 0.5316, 0.3823], ["O", 0.0579, 0.4781, 0.7205], ["O", 0.9447, 0.7168, 0.3501], ["Ga", 0.0783, 0.5688, 0.783], ["Ga", 0.0827, 0.3277, 0.7169], ["O", 0.3211, 0.8161, 0.7393], ["O", 0.7982, 0.0196, 0.8275], ["O", 0.1044, 0.2166, 0.4956], ["O", 0.6363, 0.0102, 0.727], ["O", 0.2595, 0.9839, 0.3733], ["O", 0.5136, 0.446, 0.7448], ["O", 0.2155, 0.9944, 0.7294], ["Ga", 0.7897, 0.1125, 0.687], ["O", 0.3986, 0.736, 0.5944], ["O", 0.9413, 0.5746, 0.9014], ["Ga", 0.0978, 0.7156, 0.3292], ["Ga", 0.8404, 0.9142, 0.7842], ["O", 0.0624, 0.4099, 0.4339], ["Ga", 0.6876, 0.1248, 0.3429], ["O", 0.1658, 0.8439, 0.6322], ["O", 0.4969, 0.7329, 0.322], ["O", 0.917, 0.8301, 0.623], ["O", 0.6538, 0.0199, 0.6049], ["O", 0.2056, 0.4492, 0.5546], ["Ga", 0.0734, 0.8776, 0.7762], ["Ga", 0.8683, 0.7377, 0.4138], ["O", 0.1677, 0.8229, 0.2748], ["Ga", 0.421, 0.3589, 0.2676], ["O", 0.2347, 0.3137, 0.7225], ["O", 0.2462, 0.4488, 0.8859], ["O", 0.1531, 0.0907, 0.6383], ["O", 0.1058, 0.9155, 0.5372], ["O", 0.7371, 0.9978, 0.3511], ["O", 0.825, 0.4161, 0.4892], ["O", 0.4983, 0.9449, 0.8201], ["Ga", 0.2617, 0.3292, 0.5275], ["O", 0.9739, 0.9575, 0.7355], ["Ga", 0.3222, 0.1028, 0.7851], ["Ga", 0.848, 0.3885, 0.3208], ["O", 0.0303, 0.5213, 0.3291], ["O", 0.9122, 0.8162, 0.8146], ["Ga", 0.0397, 0.6723, 0.6064], ["Ga", 0.2692, 0.8994, 0.689], ["O", 0.6535, 0.7927, 0.7849], ["Ga", 0.9055, 0.0097, 0.3573], ["O", 0.407, 0.4653, 0.629], ["Ga", 0.739, 0.2061, 0.5884], ["Ga", 0.3835, 0.2683, 0.4342], ["Ga", 0.3996, 0.555, 0.321], ["O", 0.776, 0.2923, 0.3861], ["O", 0.1553, 0.6962, 0.5437], ["O", 0.8376, 0.0055, 0.6533], ["O", 0.6554, 0.2987, 0.5726], ["O", 0.0518, 0.8088, 0.4394], ["O", 0.8306, 0.7662, 0.4834], ["O", 0.0379, 0.0379, 0.3061], ["Ga", 0.3142, 0.8375, 0.8108], ["Ga", 0.6361, 0.4597, 0.3522], ["O", 0.4839, 0.698, 0.6983], ["Ga", 0.3543, 0.6041, 0.8534], ["Ga", 0.8753, 0.3203, 0.4453], ["O", 0.5243, 0.2486, 0.4711], ["Ga", 0.783, 0.6679, 0.653], ["O", 0.0071, 0.0285, 0.4184], ["O", 0.0164, 0.69, 0.7671], ["O", 0.3786, 0.4109, 0.4734], ["O", 0.4319, 0.9421, 0.658], ["Ga", 0.3457, 0.3718, 0.7797], ["O", 0.3163, 0.1867, 0.2937], ["Ga", 0.7613, 0.4829, 0.5581], ["O", 0.6176, 0.7988, 0.5258], ["Ga", 0.8322, 0.6495, 0.7788], ["O", 0.3551, 0.6681, 0.4834], ["O", 0.525, 0.4984, 0.3155], ["Ga", 0.6751, 0.412, 0.4626], ["O", 0.3743, 0.0356, 0.5688], ["O", 0.4393, 0.2623, 0.6632], ["O", 0.7386, 0.5118, 0.8218], ["Ga", 0.9218, 0.8279, 0.546], ["Ga", 0.0497, 0.3679, 0.5944], ["O", 0.3218, 0.9012, 0.4644], ["O", 0.7282, 0.2115, 0.8172], ["Ga", 0.5602, 0.6304, 0.7482], ["O", 0.4951, 0.1708, 0.7579], ["Ga", 0.4199, 0.0745, 0.4982], ["Ga", 0.0697, 0.226, 0.4226], ["O", 0.8695, 0.1564, 0.4538], ["O", 0.7463, 0.3882, 0.7284], ["Ga", 0.1513, 0.8083, 0.4941], ["O", 0.9189, 0.6164, 0.6653], ["O", 0.277, 0.1073, 0.4702], ["O", 0.3145, 0.2317, 0.8182], ["Ga", 0.3688, 0.8943, 0.3933], ["O", 0.2937, 0.5147, 0.3804], ["Ga", 0.9818, 0.9807, 0.6651], ["O", 0.0173, 0.2149, 0.3535], ["O", 0.0778, 0.2738, 0.8156], ["O", 0.7249, 0.5426, 0.4127], ["Ga", 0.5029, 0.3705, 0.6043], ["O", 0.2388, 0.2474, 0.3929], ["Ga", 0.4653, 0.9395, 0.5878], ["Ga", 0.3853, 0.5571, 0.4405], ["O", 0.2314, 0.9373, 0.8216], ["Ga", 0.4817, 0.8543, 0.7055], ["H", 0.0622, 0.9724, 0.2949], ["H", 0.1431, 0.7796, 0.2419], ["H", 0.6296, 0.4242, 0.2371], ["H", 0.8715, 0.6428, 0.3295], ["H", 0.9553, 0.5104, 0.8823], ["H", 0.1249, 0.3247, 0.8464], ["H", 0.2195, 0.4603, 0.9196], ["H", 0.8626, 0.5695, 0.8854]]}, "definitions": "The barrier for holes is the channel's valence edge less the insulator's, and that for electrons is the insulator's conduction edge less the channel's. By our own rule, the glass's valence edge passes over one filled level for every 20 anions, which in oxides usually puts it 0.2 to 0.7 eV under the highest, and with nitrogen can put it further. Its conduction edge passes over up to as many empty levels that are spread over fewer than ten atoms.", "run_times": ["r²SCAN and HSE06 on the channel in our DFT code, 2 runs (3 to 12 atoms): 10 to 58 s each on 16 vCPUs (AMD EPYC).", "melt, quench and vibrations of the glass with PET-MAD, 6 runs (125 atoms): 2,142 to 2,286 s each on 4 vCPUs (AMD EPYC).", "r²SCAN relaxation of the glass in our DFT code, 6 runs (125 atoms): 135 to 645 s each on 16 vCPUs (AMD EPYC, Intel Xeon).", "levels of the glass in our DFT code, once with HSE06 and twice with dielectric-dependent PBE0, 6 runs (125 atoms): 434 to 827 s each on 16 vCPUs (AMD EPYC).", "melt and quench of the film with PET-MAD, 16 runs (157 atoms): 2,646 to 3,785 s each on 4 vCPUs (AMD EPYC).", "relaxation of the sheet on the film with PET-MAD and D3, 16 runs (193 atoms): 427 to 853 s each on 4 vCPUs (AMD EPYC, Intel Xeon).", "r²SCAN+rVV10 relaxation of the stack in our DFT code, 15 runs (193 atoms): 81 to 171 s each on 16 vCPUs (AMD EPYC, Intel Xeon).", "r²SCAN+rVV10 relaxation of the stack in our DFT code, with no result as it stopped with an error, 2 runs: 254 to 719 s each on 16 vCPUs (AMD EPYC, Intel Xeon)."]}